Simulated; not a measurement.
{"formula": "Nb2Ni2Pt", "space_group": "P4/mbm", "property": "electric field gradients and quadrupole couplings", "method": {"name": "r²SCAN", "program": "our DFT code", "known_error": "These runs use's own PAW data, which differ from the ground state's."}, "notes": ["The gradients are for atoms at rest. Vzz is the tensor's principal value of largest size. A coupling is the size of eQVzz/h, for the isotope's tabulated quadrupole moment Q (Stone, IAEA, INDC(NDS)-0833, 2021).", "Spin–orbit coupling is left out, which can move the gradients at and beside Pt. In our tests it moved some heavy elements' by next to nothing, and Bi's in Bi₂Se₃ by over half.", "We haven't compared a gradient at Pt with measurement, so the known error doesn't cover it."], "caution": "Some of these results are doubtful; see the notes after them.", "structure": {"cell": {"a": 6.623, "c": 3.274}, "sites": [["Nb", "4g", 0.175, 0.675, 0], ["Ni", "4h", 0.3734, 0.8734, 0.5], ["Pt", "2b", 0, 0, 0.5]], "relaxed_in": "r²SCAN", "starting_structure": "a calculated one from the Alexandria database"}, "values": {"sites": {"Nb": {"Vzz_1e21_V_per_m2": -4.53, "asymmetry": 0.57, "isotope": "93Nb", "quadrupole_coupling_size_MHz": 35.1, "highest_NQR_line_MHz": 5.69}, "Ni": {"Vzz_1e21_V_per_m2": 5.03, "asymmetry": 0.21, "isotope": "61Ni", "quadrupole_coupling_size_MHz": 19.7, "highest_NQR_line_MHz": 9.93}, "Pt": {"Vzz_1e21_V_per_m2": 21.9, "asymmetry": 0.0, "Vzz_axis": "along c"}}}, "ground_state": {"method": "r²SCAN", "program": "our DFT code", "energy_above_hull_meV_per_atom": 46, "magnetic_order": "none"}, "notes_on_the_results": {"notes": ["By Löwdin's projections in our DFT code, Pt's d orbitals hold 8.88 electrons, and dxy + dx²−y² − (dxz + dyz)/2 − dz² is −0.09, with z along the axis of Vzz. These counts move charge from anions to cations, so they compare only between sites with like neighbours, and to about 0.03 electron. A positive imbalance makes Vzz more positive, but uneven p orbitals, which aren't counted, often outweigh it.", "The gradient at Pt is what is left of large parts that cancel.", "The gradient at Ni is less sure than the known error says. In our repeats of gradients over 0.3 × 10²¹ V/m² that passed our other checks, our DFT code's and VASP's sizes differed by over a quarter at 17 of 48 sites of Ni, against 4% of the sites of most other elements.", "At Nb and Ni, a coarser mesh of k-points may change the gradient by up to a quarter, or by 0.04 × 10²¹ V/m² where it is small."]}, "run_times": {"this_property": ["Our DFT code, r²SCAN single point with electric field gradients (10 atoms, 2,754 k-points): 67 s on 4 vCPUs (Intel Xeon).", "Our DFT code, r²SCAN single point with electric field gradients on a coarser k-mesh as a check (10 atoms, 1,274 k-points): 29 s on 4 vCPUs (Intel Xeon).", "Our DFT code, r²SCAN single point (10 atoms, 648 k-points): 44 s on 4 vCPUs (Intel Xeon).", "Together these used 9.3 vCPU-minutes."]}}